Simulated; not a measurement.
{"material": "amorphous Si₀.₆Al₀.₄O₁.₈ on monolayer MoS₂", "family": "amorphous insulators on monolayer channels", "design": {"channel": "MoS2", "host": "Si", "guest": "Al", "share": 0.4, "nitrogen": 0}, "what": "one periodic stack of amorphous Si₀.₆Al₀.₄O₁.₈ and monolayer MoS₂, with two interfaces", "formula": "Al18Mo12H8O85S24Si27", "method": "A stack is periodic, with one perfect trigonal prismatic sheet of 12 formula units between the two faces of a film of the insulator. The film was melted and quenched alone by the learned potential PET-MAD, with every mass set to 25 u, and four hydrogens on each face, which extra anions balance (two H₂O in an oxide). Restraints kept it within 21 Å, the anions apart, and each hydrogen on an anion near its face. That potential, with D3's dispersion, laid the sheet on the film and set the stack's height. Then r²SCAN+rVV10 relaxed its atoms for up to about eight steps at Γ, and r²SCAN at one other k-point lined up the sheet and the film's middle by the potentials at their atoms. The insulator's edges are medians over 6 cells of the glass alone, which PET-MAD quenched and r²SCAN relaxed. They are from PBE0 with 1/ε∞ of exact exchange, in one snapshot of PET-MAD's zero-point and 300 K vibrations. The sheet is cut from the 2H crystal, as r²SCAN+rVV10 relaxes that. Its edges are the free sheet's in HSE06, each moved as spin–orbit coupling moves r²SCAN's. The code is our DFT code, but for the crystal, the spin–orbit shifts and the glass's ε∞, which are VASP's.", "check_against_measurements": {"summary": "This method failed its check, against 20 barriers for holes by photoemission on MoS₂ and WS₂ of one or more layers. A change of insulator was 1.31 eV off (root mean square), where 0.5 was allowed and predicting no change gives 1.28. The values were 1.0 eV off, and the worst, one each of TiO₂ and ZnO, 2.5 eV. Three changes of channel on silica were 0.95 eV off, against 0.57. Six conduction edges by internal photoemission were from 0.4 eV too low to 1.4 eV too high. These figures are from before hydrogen was tethered to the anions in the melt. The channel's gap, which the barrier for electrons subtracts, is unchecked, as are the density, the permittivity and the bonds.", "properties": {}}, "caveats": ["The barriers rest on the dipoles of the film's faces, which the potential and the assumed amount of hydrogen set, and the standard errors leave that out. The potential feels no long-range field, and nothing keeps a film unpolarised. So a stack's barriers are for the film's middle, between faces whose own can differ by 2 eV. An insulator that is grown on a sheet may meet it quite differently, and its screening of the sheet's gap isn't included.", "A stack has a gap if r²SCAN gives it over 0.3 eV at its one k-point. The others are averaged in, and the mean is unsound if they are the majority.", "By our own rule, a cell is partly crystallised if its cations' strongest Bragg peak is over half a perfect crystal's. Glassy ones have 0.15 to 0.4 of it, and some lie between.", "The hybrid's gaps of these glasses can miss those of real films by about 2 eV either way. Silica's is 9.9 eV against a measured 8.9 (Afanas'ev and Stesmans, 2000).", "The quick quench leaves defects in some films, such as molecules of water, or silicon with under four anions."], "against_photoemission": "This very pair wasn't compared. In the check's SiO₂ on monolayer MoS₂, the insulator's conduction edge over the channel's valence edge is 1.41 eV above one group's measured value. In the check's SiO₂ on multilayer MoS₂, the insulator's conduction edge over the channel's valence edge is 0.97 eV above one group's measured value. This design may miss by another amount.", "this_stack": {"electron_barrier_ev": 3.099, "hole_barrier_ev": 3.521, "r2scan_gap_at_one_k_point_ev": 2.112}, "mean_of_all_stacks": {"electron_barrier_ev": 2.499, "hole_barrier_ev": 4.121, "percent_with_a_gap": 100.0}, "partly_crystallised": false, "strongest_bragg_peak_of_the_cations": 0.215, "closest_pair_across_without_hydrogen": {"atoms": "S–O", "angstrom": 2.94}, "hydrogens_on_no_anion": 0, "oxygens_with_two_or_more_hydrogens": 0, "silicons_with_under_four_anions": 0, "quench_ps": 13.8, "structure_from_learned_potential": {"lattice_angstrom": [[11.0, 0.0, 0.0], [-5.5, 9.526, 0.0], [0.0, 0.0, 25.919]], "sites_fractional": [["Mo", 0.1672, 0.6573, 0.0586], ["S", 0.835, 0.3234, 0.9987], ["S", 0.8351, 0.3263, 0.1187], ["Mo", 0.3337, 0.9899, 0.0586], ["S", 0.002, 0.6575, 0.9979], ["S", 0.0008, 0.6579, 0.1182], ["Mo", 0.1686, 0.156, 0.0587], ["S", 0.8355, 0.8263, 0.998], ["S", 0.8351, 0.8237, 0.1179], ["Mo", 0.3339, 0.4904, 0.0582], ["S", 0.0019, 0.1581, 0.9995], ["S", 0.0018, 0.1575, 0.1188], ["Mo", 0.4994, 0.8233, 0.0594], ["S", 0.1668, 0.4906, 0.9987], ["S", 0.1687, 0.492, 0.1187], ["Mo", 0.5021, 0.3246, 0.058], ["S", 0.1686, 0.9905, 0.9982], ["S", 0.1671, 0.9888, 0.118], ["Mo", 0.6688, 0.6581, 0.0572], ["S", 0.3343, 0.3236, 0.9983], ["S", 0.3353, 0.3243, 0.1183], ["Mo", 0.834, 0.9904, 0.0589], ["S", 0.5, 0.6582, 0.9981], ["S", 0.5024, 0.6558, 0.1176], ["Mo", 0.6683, 0.1577, 0.0591], ["S", 0.334, 0.8236, 0.9988], ["S", 0.3326, 0.8237, 0.119], ["Mo", 0.8357, 0.4916, 0.0578], ["S", 0.5016, 0.1566, 0.9986], ["S", 0.5019, 0.1589, 0.1186], ["Mo", 0.0018, 0.8239, 0.0578], ["S", 0.6687, 0.4907, 0.9975], ["S", 0.6698, 0.4934, 0.1168], ["Mo", 0.0017, 0.3251, 0.0591], ["S", 0.6652, 0.9893, 0.0], ["S", 0.6675, 0.9908, 0.1193], ["O", 0.0152, 0.7123, 0.617], ["Al", 0.3056, 0.221, 0.694], ["Si", 0.8797, 0.3079, 0.2923], ["O", 0.9349, 0.5723, 0.7123], ["Si", 0.2824, 0.0526, 0.4792], ["Al", 0.3928, 0.224, 0.5891], ["Al", 0.4872, 0.4766, 0.6672], ["Si", 0.2599, 0.4379, 0.8232], ["Al", 0.842, 0.7629, 0.2789], ["Si", 0.4568, 0.9518, 0.825], ["O", 0.3041, 0.709, 0.4773], ["O", 0.9617, 0.8703, 0.6804], ["O", 0.6552, 0.0442, 0.489], ["O", 0.6843, 0.6828, 0.2354], ["O", 0.6236, 0.0284, 0.8282], ["O", 0.9434, 0.2036, 0.2855], ["O", 0.9715, 0.2716, 0.7324], ["O", 1.0, 0.6305, 0.4814], ["Si", 0.9896, 0.7697, 0.4707], ["O", 0.14, 0.9016, 0.4812], ["O", 0.2297, 0.1818, 0.6294], ["O", 0.5562, 0.1982, 0.5935], ["O", 0.4841, 0.5731, 0.6173], ["O", 0.2695, 0.1365, 0.4311], ["Al", 0.0622, 0.6974, 0.7553], ["O", 0.6086, 0.6623, 0.5266], ["O", 0.338, 0.4922, 0.529], ["O", 0.6153, 0.418, 0.2299], ["O", 0.2783, 0.2133, 0.3094], ["O", 0.3119, 0.1273, 0.5347], ["O", 0.4204, 0.1347, 0.2463], ["O", 0.7252, 0.2347, 0.2652], ["O", 0.3375, 0.3991, 0.7094], ["O", 0.8192, 0.5516, 0.8096], ["Al", 0.2105, 0.1857, 0.3796], ["Al", 0.3033, 0.3873, 0.3072], ["Si", 0.8518, 0.6225, 0.3728], ["O", 0.2551, 0.7992, 0.384], ["O", 0.7995, 0.0668, 0.9003], ["O", 0.5754, 0.747, 0.3136], ["O", 0.24, 0.9662, 0.3162], ["O", 0.0838, 0.1033, 0.7399], ["Si", 0.7629, 0.7822, 0.5441], ["O", 0.9664, 0.1388, 0.6418], ["Al", 0.5839, 0.8934, 0.3419], ["Si", 0.3511, 0.7591, 0.4197], ["O", 0.9089, 0.944, 0.2838], ["O", 0.3845, 0.0112, 0.8642], ["O", 0.0959, 0.236, 0.558], ["O", 0.7175, 0.1649, 0.6666], ["Si", 0.9256, 0.4741, 0.5026], ["O", 0.9695, 0.4628, 0.2652], ["O", 0.9252, 0.7504, 0.4138], ["Al", 0.7444, 0.4783, 0.7132], ["O", 0.411, 0.0217, 0.4667], ["Si", 0.015, 0.188, 0.7709], ["O", 0.9491, 0.7007, 0.2532], ["O", 0.7533, 0.4623, 0.6448], ["Si", 0.5846, 0.0886, 0.6291], ["O", 0.1915, 0.7203, 0.283], ["Si", 0.5569, 0.0471, 0.4449], ["O", 0.759, 0.0134, 0.3477], ["O", 0.8612, 0.3245, 0.354], ["O", 0.0359, 0.1136, 0.3639], ["Al", 0.6687, 0.3853, 0.5854], ["O", 0.2334, 0.5289, 0.8681], ["O", 0.033, 0.9651, 0.5879], ["O", 0.0411, 0.8421, 0.7712], ["Al", 0.9988, 0.3174, 0.5722], ["O", 0.588, 0.2798, 0.8381], ["O", 0.7781, 0.9353, 0.5418], ["O", 0.321, 0.3771, 0.3786], ["O", 0.1574, 0.438, 0.436], ["O", 0.411, 0.4469, 0.8245], ["Al", 0.5254, 0.2062, 0.7747], ["O", 0.2375, 0.0211, 0.7055], ["Al", 0.5931, 0.2566, 0.2449], ["O", 0.3826, 0.7869, 0.825], ["Si", 0.2863, 0.8472, 0.3231], ["O", 0.8602, 0.3577, 0.4577], ["Si", 0.7155, 0.0397, 0.5447], ["O", 0.6078, 0.5217, 0.723], ["Si", 0.2721, 0.0856, 0.2733], ["O", 0.5156, 0.9001, 0.4104], ["O", 0.1529, 0.0458, 0.2302], ["O", 0.5204, 0.4013, 0.5608], ["O", 0.2276, 0.7816, 0.7212], ["O", 0.7675, 0.6618, 0.3332], ["O", 0.372, 0.6415, 0.3896], ["O", 0.8766, 0.7757, 0.5081], ["O", 0.6951, 0.3252, 0.752], ["O", 0.4325, 0.4938, 0.2647], ["O", 0.4017, 0.2456, 0.7566], ["O", 0.4418, 0.9995, 0.6651], ["O", 0.8433, 0.283, 0.8392], ["O", 0.9806, 0.4004, 0.6322], ["Al", 0.4518, 0.4264, 0.7624], ["Si", 0.0199, 0.6234, 0.2839], ["Al", 0.7722, 0.3785, 0.8162], ["O", 0.7918, 0.7436, 0.6024], ["Si", 0.3328, 0.9418, 0.7115], ["Si", 0.2475, 0.4772, 0.3847], ["Si", 0.2385, 0.6359, 0.8214], ["O", 0.8158, 0.4515, 0.5475], ["O", 0.5929, 0.9808, 0.5891], ["O", 0.6325, 0.1838, 0.4085], ["Al", 0.9, 0.2371, 0.6709], ["O", 0.7509, 0.4661, 0.398], ["Si", 0.9108, 0.0654, 0.3219], ["O", 0.467, 0.731, 0.2213], ["Si", 0.9552, 0.8193, 0.6205], ["Al", 0.2266, 0.5295, 0.4938], ["O", 0.1333, 0.2802, 0.814], ["Si", 0.7785, 0.3343, 0.4033], ["Si", 0.0669, 0.9505, 0.7268], ["O", 0.8772, 0.0752, 0.8029], ["O", 0.4356, 0.0157, 0.7667], ["O", 0.4499, 0.9077, 0.3106], ["O", 0.1901, 0.4498, 0.3255], ["Si", 0.5318, 0.6636, 0.2611], ["O", 0.4658, 0.3071, 0.6546], ["Si", 0.4815, 0.5336, 0.557], ["O", 0.8259, 0.1976, 0.5599], ["O", 0.101, 0.6453, 0.8134], ["O", 0.0593, 0.4633, 0.529], ["Si", 0.0738, 0.1257, 0.6023], ["Al", 0.944, 0.5422, 0.642], ["O", 0.263, 0.5439, 0.777], ["O", 0.9786, 0.6136, 0.3446], ["Si", 0.7908, 0.1177, 0.843], ["H", 0.5267, 0.4164, 0.2353], ["H", 0.0585, 0.0113, 0.2447], ["H", 0.6758, 0.5897, 0.2271], ["H", 0.4319, 0.7845, 0.2394], ["H", 0.8781, 0.6291, 0.8317], ["H", 0.4192, 0.0353, 0.899], ["H", 0.8886, 0.1088, 0.9179], ["H", 0.5355, 0.3078, 0.86]]}, "structure_after_r2scan": {"lattice_angstrom": [[11.0, 0.0, 0.0], [-5.5, 9.526, 0.0], [0.0, 0.0, 25.919]], "sites_fractional": [["Mo", 0.2071, 0.6413, 0.0603], ["S", 0.8738, 0.3067, 0.0004], ["S", 0.8749, 0.3094, 0.1212], ["Mo", 0.3741, 0.9754, 0.0606], ["S", 0.0413, 0.6416, 0.9997], ["S", 0.0406, 0.6413, 0.1206], ["Mo", 0.2075, 0.1408, 0.0605], ["S", 0.8745, 0.8094, 0.0001], ["S", 0.8744, 0.8074, 0.1207], ["Mo", 0.3736, 0.4742, 0.0604], ["S", 0.0399, 0.1409, 0.0007], ["S", 0.0409, 0.1415, 0.121], ["Mo", 0.5396, 0.8071, 0.0614], ["S", 0.2068, 0.4741, 0.0004], ["S", 0.2076, 0.4751, 0.121], ["Mo", 0.5412, 0.3091, 0.0604], ["S", 0.2081, 0.9749, 1.0], ["S", 0.2074, 0.9741, 0.1207], ["Mo", 0.7078, 0.6417, 0.0598], ["S", 0.3739, 0.3079, 0.0002], ["S", 0.3738, 0.3077, 0.1209], ["Mo", 0.8733, 0.9743, 0.0611], ["S", 0.5398, 0.6417, 0.0002], ["S", 0.541, 0.6395, 0.1203], ["Mo", 0.7081, 0.1413, 0.0614], ["S", 0.3746, 0.8086, 0.0003], ["S", 0.3722, 0.8085, 0.1206], ["Mo", 0.8748, 0.4749, 0.0599], ["S", 0.5424, 0.1422, 0.0007], ["S", 0.5419, 0.1437, 0.1216], ["Mo", 0.0412, 0.8081, 0.0602], ["S", 0.7075, 0.4748, 0.9996], ["S", 0.7097, 0.4766, 0.1196], ["Mo", 0.0406, 0.3082, 0.0608], ["S", 0.705, 0.9728, 0.0019], ["S", 0.7066, 0.9736, 0.1219], ["O", 0.0029, 0.7162, 0.6159], ["Al", 0.2888, 0.2238, 0.696], ["Si", 0.8634, 0.3117, 0.2894], ["O", 0.9229, 0.5785, 0.7124], ["Si", 0.2687, 0.0585, 0.4792], ["Al", 0.3789, 0.2264, 0.5903], ["Al", 0.4728, 0.4786, 0.6676], ["Si", 0.2507, 0.4489, 0.8221], ["Al", 0.8326, 0.7702, 0.2785], ["Si", 0.4586, 0.9597, 0.8269], ["O", 0.2942, 0.7139, 0.476], ["O", 0.9569, 0.8777, 0.6797], ["O", 0.6388, 0.0487, 0.4892], ["O", 0.6761, 0.6872, 0.2351], ["O", 0.6248, 0.028, 0.8274], ["O", 0.93, 0.2093, 0.284], ["O", 0.9677, 0.2819, 0.7301], ["O", 0.9885, 0.6359, 0.4796], ["Si", 0.9766, 0.7748, 0.4701], ["O", 0.1261, 0.9076, 0.4812], ["O", 0.2151, 0.1845, 0.6307], ["O", 0.5433, 0.2006, 0.5949], ["O", 0.467, 0.5731, 0.6175], ["O", 0.2554, 0.1429, 0.4312], ["Al", 0.0427, 0.7006, 0.7599], ["O", 0.5963, 0.664, 0.5274], ["O", 0.3253, 0.4957, 0.5283], ["O", 0.6012, 0.4206, 0.2275], ["O", 0.2655, 0.2169, 0.3078], ["O", 0.3001, 0.1327, 0.535], ["O", 0.4048, 0.1372, 0.2427], ["O", 0.7121, 0.2379, 0.26], ["O", 0.3275, 0.4046, 0.7115], ["O", 0.8299, 0.5581, 0.8104], ["Al", 0.1993, 0.1912, 0.3784], ["Al", 0.2932, 0.3916, 0.3059], ["Si", 0.8391, 0.6288, 0.3723], ["O", 0.243, 0.805, 0.3829], ["O", 0.8119, 0.0743, 0.8974], ["O", 0.5639, 0.7545, 0.3117], ["O", 0.227, 0.9708, 0.3144], ["O", 0.087, 0.1172, 0.7365], ["Si", 0.7503, 0.7856, 0.5441], ["O", 0.9503, 0.1365, 0.6424], ["Al", 0.5726, 0.9006, 0.3404], ["Si", 0.3394, 0.7647, 0.4182], ["O", 0.8963, 0.9505, 0.2833], ["O", 0.4046, 0.0336, 0.8685], ["O", 0.0839, 0.2418, 0.559], ["O", 0.7075, 0.1702, 0.6668], ["Si", 0.9137, 0.4783, 0.4995], ["O", 0.9565, 0.4684, 0.264], ["O", 0.9122, 0.7573, 0.4133], ["Al", 0.7323, 0.4805, 0.7107], ["O", 0.3958, 0.0257, 0.4661], ["Si", 0.013, 0.1981, 0.7678], ["O", 0.9391, 0.7078, 0.2529], ["O", 0.7443, 0.4651, 0.6428], ["Si", 0.5732, 0.0913, 0.63], ["O", 0.1797, 0.7239, 0.2828], ["Si", 0.5422, 0.052, 0.4443], ["O", 0.7472, 0.0209, 0.3471], ["O", 0.8397, 0.3269, 0.3507], ["O", 0.0249, 0.1225, 0.3627], ["Al", 0.6576, 0.3867, 0.5835], ["O", 0.2231, 0.5348, 0.8687], ["O", 0.0219, 0.9703, 0.5868], ["O", 0.0281, 0.8516, 0.7722], ["Al", 0.9866, 0.3238, 0.5701], ["O", 0.5852, 0.2855, 0.8361], ["O", 0.7637, 0.9378, 0.5406], ["O", 0.3111, 0.3825, 0.3773], ["O", 0.1479, 0.4437, 0.4344], ["O", 0.4025, 0.4609, 0.8233], ["Al", 0.5182, 0.2113, 0.7735], ["O", 0.2317, 0.0252, 0.7064], ["Al", 0.578, 0.2575, 0.24], ["O", 0.3795, 0.7949, 0.8295], ["Si", 0.275, 0.8532, 0.3219], ["O", 0.8527, 0.3634, 0.4541], ["Si", 0.7019, 0.0429, 0.5442], ["O", 0.5984, 0.5251, 0.7224], ["Si", 0.2586, 0.0896, 0.2711], ["O", 0.5033, 0.9068, 0.4095], ["O", 0.1382, 0.0493, 0.2283], ["O", 0.5077, 0.4035, 0.5616], ["O", 0.2125, 0.785, 0.7251], ["O", 0.7556, 0.6689, 0.3326], ["O", 0.3611, 0.6481, 0.3877], ["O", 0.8636, 0.7766, 0.5088], ["O", 0.6877, 0.3318, 0.751], ["O", 0.424, 0.4988, 0.2642], ["O", 0.3924, 0.2494, 0.7578], ["O", 0.434, 0.9996, 0.6676], ["O", 0.8408, 0.2847, 0.8361], ["O", 0.9693, 0.4052, 0.6307], ["Al", 0.4445, 0.4301, 0.7634], ["Si", 0.0077, 0.6283, 0.2836], ["Al", 0.7682, 0.3801, 0.8147], ["O", 0.7807, 0.7515, 0.603], ["Si", 0.3226, 0.9422, 0.7135], ["Si", 0.2379, 0.4833, 0.3829], ["Si", 0.231, 0.6475, 0.8241], ["O", 0.8001, 0.4506, 0.5436], ["O", 0.5812, 0.9841, 0.5895], ["O", 0.6174, 0.1903, 0.4087], ["Al", 0.8897, 0.2416, 0.6695], ["O", 0.7377, 0.4727, 0.3978], ["Si", 0.8988, 0.0727, 0.321], ["O", 0.4609, 0.7317, 0.2176], ["Si", 0.9454, 0.8254, 0.6197], ["Al", 0.2161, 0.5345, 0.4922], ["O", 0.1273, 0.2896, 0.812], ["Si", 0.7636, 0.3393, 0.4014], ["Si", 0.0612, 0.9575, 0.7262], ["O", 0.876, 0.0788, 0.7985], ["O", 0.4301, 0.0202, 0.7692], ["O", 0.4389, 0.9161, 0.3099], ["O", 0.1809, 0.4556, 0.3238], ["Si", 0.5234, 0.6681, 0.26], ["O", 0.4499, 0.3083, 0.6559], ["Si", 0.4677, 0.5352, 0.5572], ["O", 0.8139, 0.2005, 0.5595], ["O", 0.1002, 0.668, 0.8183], ["O", 0.047, 0.4675, 0.5265], ["Si", 0.0604, 0.1295, 0.6028], ["Al", 0.9358, 0.5485, 0.6421], ["O", 0.249, 0.5562, 0.7775], ["O", 0.9655, 0.6184, 0.3443], ["Si", 0.7925, 0.1203, 0.8404], ["H", 0.5144, 0.4219, 0.2347], ["H", 0.0447, 0.0181, 0.243], ["H", 0.6673, 0.594, 0.2266], ["H", 0.4167, 0.7795, 0.2331], ["H", 0.8605, 0.6221, 0.839], ["H", 0.3764, 0.9901, 0.9019], ["H", 0.9045, 0.106, 0.911], ["H", 0.5357, 0.2524, 0.8685]]}, "definitions": "The barrier for holes is the channel's valence edge less the insulator's, and that for electrons is the insulator's conduction edge less the channel's. By our own rule, the glass's valence edge passes over one filled level for every 20 anions, which in oxides usually puts it 0.2 to 0.7 eV under the highest, and with nitrogen can put it further. Its conduction edge passes over up to as many empty levels that are spread over fewer than ten atoms.", "run_times": ["r²SCAN and HSE06 on the channel in our DFT code, 2 runs (3 to 12 atoms): 8 to 30 s each on 16 vCPUs (AMD EPYC, Intel Xeon).", "melt, quench and vibrations of the glass with PET-MAD, 6 runs (112 atoms): 2,626 to 3,510 s each on 4 vCPUs (AMD EPYC).", "r²SCAN relaxation of the glass in our DFT code, 6 runs (112 atoms): 91 to 248 s each on 16 vCPUs (AMD EPYC, Intel Xeon).", "levels of the glass in our DFT code, once with HSE06 and twice with dielectric-dependent PBE0, 6 runs (112 atoms): 170 to 353 s each on 16 vCPUs (AMD EPYC, Intel Xeon).", "melt and quench of the film with PET-MAD, 16 runs (138 atoms): 815 to 1,371 s each on 4 vCPUs (Intel Xeon).", "relaxation of the sheet on the film with PET-MAD and D3, 16 runs (174 atoms): 247 to 867 s each on 4 vCPUs (AMD EPYC, Intel Xeon).", "r²SCAN+rVV10 relaxation of the stack in our DFT code, 16 runs (174 atoms): 50 to 108 s each on 16 vCPUs (AMD EPYC, Intel Xeon)."]}